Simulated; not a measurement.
{"formula": "CaLaCuZn", "space_group": "F-43m", "property": "plasma frequency and Fermi velocity", "method": {"name": "r²SCAN", "program": "The DFT code and BoltzTraP2 26.3.1", "known_error": "In our tests on 28 metals, its plasma frequencies missed the measured ones by 13% in the median and were mostly too high, most of all in the magnets Fe and FeSn, at 1.7 and 2.6 times the measured."}, "notes": ["BoltzTraP2 interpolated the bands from 195 irreducible k-points. The sums over the Fermi surface are at 300 K, without spin–orbit coupling. The plasma frequency is Drude's, unscreened. All electrons are taken to have one mean free path λ, which isn't calculated. Correlations that make electrons heavier are left out."], "structure": {"cell": {"a": 7.292}, "sites": [["Ca", "4a", 0, 0, 0], ["La", "4b", 0.5, 0.5, 0.5], ["Cu", "4c", 0.25, 0.25, 0.25], ["Zn", "4d", 0.75, 0.75, 0.75]], "relaxed_in": "r²SCAN", "starting_structure": "a calculated one from the Alexandria database"}, "values": {"plasma_frequency_eV": 3.86, "rms_fermi_velocity_1e5_m_per_s": 4.72, "resistivity_times_mean_free_path_1e-16_ohm_m2": 16.6}, "ground_state": {"method": "r²SCAN", "program": "dft", "energy_above_hull_meV_per_atom": 39, "magnetic_order": "none"}, "notes_on_the_results": {"notes": ["On their own k-mesh, these sums have 0.62 states per eV and atom at the Fermi level."]}, "run_times": {"this_property": ["r²SCAN single point with band energies, 5 runs (4 atoms, 8×8×8 k-mesh): from 13 s (bands at 35 k-points) to 31 s (bands at 320 k-points) on 4 vCPUs (AMD EPYC), summing to 93 s.", "BoltzTraP2, band interpolation and Boltzmann transport, 3 runs (4 atoms, 3 bands): from 6 s (35 irreducible k-points) to 7 s (195 irreducible k-points) on 4 vCPUs (AMD EPYC), summing to 19 s.", "Together these used 7.5 vCPU-minutes."]}}